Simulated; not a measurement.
{"formula": "Sc4Bi3Sb", "space_group": "P2/c", "property": "relaxed structure and formation energy", "method": {"name": "r²SCAN+rVV10", "program": "our DFT code"}, "notes": ["A learned potential took the relaxation's first steps, and DFT finished it. No distortion of lower symmetry was looked for, except any that an order of spins or orbitals brings, so the crystal may be unstable against one.", "The values with spin–orbit coupling rest on a further run, with no atom moved. All the others leave it out. In our tests on six compounds, our DFT code and VASP differed by 0.01 eV per atom on average in the coupling's effect on the formation energy.", "The hull is built from a list of measured and predicted phases of these elements, in the same method. Most of those were relaxed by a learned potential and then loosely by DFT, which in a few left the potential's cell as it was.", "In our tests the cohesive energies of 22 transition metals missed by 0.4 eV per atom on average, and a compound carries its elements' errors in proportion.", "Without spin–orbit coupling, which lowers free atoms of Tl, Pb, Bi and Po, the cohesive energy is too high.", "The states at the Fermi level are averaged over about 0.1 eV.", "A label such as Sc1 counts that element's sites, in the structure's order.", "The formation energy is relative to hcp Sc (ferromagnetic in r²SCAN+rVV10, unlike the real metal; the moments lower that metal by about 40 meV per Sc atom), rhombohedral Bi and rhombohedral Sb.", "Our list of phases has no other structure of this formula, so none was compared."], "structure": {"cell": {"a": 7.294, "b": 8.41, "c": 7.292, "beta": 109.47}, "sites": [["Sc", "4g", 0.2519, 0.1278, 0.0027], ["Sc", "4g", 0.2549, 0.3777, 0.4996], ["Bi", "2e", 0, 0.1251, 0.25], ["Bi", "2e", 0, 0.6249, 0.25], ["Bi", "2f", 0.5, 0.8749, 0.25], ["Sb", "2f", 0.5, 0.3752, 0.25]], "relaxed_in": "r²SCAN+rVV10", "before_relaxation": {"source": "a calculated one from the Alexandria database", "space_group": "P2/c", "cell": {"a": 7.345, "b": 8.481, "c": 7.342, "beta": 109.46}, "sites": [["Sc", "4g", 0.2524, 0.1284, 0.0034], ["Sc", "4g", 0.2557, 0.3781, 0.4994], ["Bi", "2e", 0, 0.1249, 0.25], ["Bi", "2e", 0, 0.6249, 0.25], ["Bi", "2f", 0.5, 0.8748, 0.25], ["Sb", "2f", 0.5, 0.3754, 0.25]]}}, "values": {"formation_energy_eV_per_atom": -0.925, "energy_above_hull_meV_per_atom": 7, "cohesive_energy_eV_per_atom": 4.34, "band_gap_eV": 0.0, "states_at_fermi_level_per_eV_per_atom": 0.15, "unenhanced_sommerfeld_coefficient_mJ_per_K2_per_mol_of_atoms": 0.36, "density_g_per_cm3": 7.31, "volume_Å3_per_atom": 26.36, "magnetic_order": "none", "formation_energy_with_spin_orbit_eV_per_atom": -0.911, "band_gap_with_spin_orbit_eV": 0.0, "states_at_fermi_level_with_spin_orbit_per_eV_per_atom": 0.16, "dimensions_of_bonding": 3, "is_polar": false, "nearest_neighbours_Å": {"Sc–Sb": 2.95, "Sc–Bi": 2.97}, "neighbours": {"Sc1": "1 Sb at 2.95 Å and 5 Bi (2 at 2.97, 2 at 2.98 and 1 at 3.01 Å)", "Sc2": "2 Sb at 2.95 Å and 4 Bi at 2.97 to 3.01 Å", "Bi1": "6 Sc (2 at 2.97, 2 at 3.00 and 2 at 3.01 Å) [octahedron]", "Bi2": "6 Sc (4 at 2.97 and 2 at 3.01 Å) [octahedron]", "Bi3": "6 Sc at 2.98 Å [octahedron]", "Sb": "6 Sc at 2.95 Å [octahedron]"}, "lowest_mixture_of_other_formulas": [{"formula": "Sc2BiSb", "space_group": "P6_3/mmc", "share_of_atoms": 0.5, "formation_energy_eV_per_atom": -1.001, "structure_is_by_analogy": true}, {"formula": "ScBi", "space_group": "P6_3/mmc", "share_of_atoms": 0.5, "formation_energy_eV_per_atom": -0.864, "structure_is_from": "our own calculations"}], "energy_above_that_mixture_meV_per_atom": 7}, "notes_on_the_results": {"notes": ["No lower state came from starting with parallel spins.", "Its electrons could fill whole bands, but these overlap the next by at least 1.17 eV."], "on_the_method": {"known_error": "On compounds with a large volume per atom in our tests, it missed measured formation enthalpies by 0.06 eV per atom and volumes by 1.7% on average. Its competing phases and elements may have used any of our builds. Put on one zero, their energies agreed within 0.13 meV per atom in nine of ten, but about one magnetic run in fifty ended in another state."}}, "run_times": {"relaxation_and_ground_state": ["The learned potential PET-MAD, first guess at the structure, which DFT may not use (16 atoms): 11 s on 4 vCPUs (Intel Xeon).", "Our DFT code, r²SCAN+rVV10 single point (16 atoms, 24 k-points, spin-polarised): 20 s on 4 vCPUs (AMD EPYC).", "Our DFT code, r²SCAN+rVV10 single point, 4 runs (16 atoms): from 6 s (72 k-points, light settings) to 20 s (210 k-points) on 16 vCPUs (AMD EPYC), summing to 48 s.", "Our DFT code, r²SCAN+rVV10 relaxation (16 atoms, 5×5×5 k-mesh, 5 steps): 17 s on 16 vCPUs (AMD EPYC).", "Our DFT code, r²SCAN+rVV10 single point with band energies (16 atoms, 120 k-points, bands at 174 k-points): 31 s on 16 vCPUs (AMD EPYC).", "Our DFT code, r²SCAN+rVV10 single point with density of states (16 atoms, 48 k-points, 384-point k-mesh for the density of states): 14 s on 16 vCPUs (AMD EPYC).", "Our DFT code, r²SCAN+rVV10+SOC single point with density of states (16 atoms, 48 k-points, 384-point k-mesh for the density of states): 66 s on 16 vCPUs (AMD EPYC).", "Together these used 49 vCPU-minutes."]}}